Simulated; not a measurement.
{"formula": "MgSiP2", "space_group": "I-42d", "property": "barrier to an ion's migration", "of": {"ion": "Mg", "charge": 2, "mechanism": "interstitial", "path": "the easiest"}, "method": {"name": "HSE06 in a supercell, on paths from nudged elastic bands in the learned potential PET-MAD", "program": "The DFT code, with UPET 0.3.1 and ASE 3.30 for the paths", "known_error": "In our tests on 21 barriers of charged defects in insulators, nearly all of them vacancies, HSE06 missed the measured one by 0.16 eV on average and was too low in 17, where r²SCAN missed by 0.13 eV."}, "notes": ["The barrier is the least energy, above the lowest form of one isolated interstitial, at which the hops that were found join into an endless path. The energy to make the interstitial, its binding to other defects, and zero-point motion are left out.", "The supercell has 64 atoms and repeats every 11.4 Å, with the crystal's lattice held. The interstitial is made by adding Mg²⁺, against a uniform background charge, so no polaron goes with it. The lattice is r²SCAN's, and HSE06's own could give another barrier. The potential has no notion of charge, so its own energies may be those of another charge.", "The potential's own values and the hops' lengths come from structures that the learned potential PET-MAD relaxed and DFT didn't. The potential was trained on r²SCAN, and has no notion of charge.", "HSE06 samples the supercell's whole zone with one special k-point.", "Fixed settings of the search for hops, unless a run says otherwise: BFGS relaxes the defect's forms to 0.015 eV/Å or for 150 steps, whichever comes first. A band starts with 5 to 9 images between its ends, and has springs of 1 eV/Å² and the improved tangent. FIRE moves it to 0.3 eV/Å or for 25 steps, and then, with its top image climbing and looser limits for the others, to 0.04 eV/Å or for 80 steps. A band that passes a resting place is split there. A top image that hasn't settled is then moved on its own, by BFGS. A hop is given up if its ends relax to other places, if over 0.12 eV/Å is left on its top image, or if an atom jumps over 2.2 Å between images. In a larger cell BFGS relaxes each form and saddle to 0.01 eV/Å or for 110 steps, with a saddle kept from moving along its band. Any band still running 120 minutes into the search is stopped, and so is any relaxation at 180 minutes.", "Fixed settings of DFT's correction of a hop: it takes up to 10 quasi-Newton steps, which start from the potential's force constants and move no atom over 0.2 Å. They end once the next is predicted to change the energy by under 0.02 eV, or 0.06 after the last that is allowed, and that change is added. A saddle whose first forces reach 0.15 eV/Å (rms) is also tested by a step off it, if any step is left. HSE06 takes its own such steps after the semilocal functional's, from that one's geometry and force constants wherever it has settled the cell.", "The remaining notes are on the crystal's structure and ground state.", "The gap in r²SCAN is typically 20 to 30% too narrow, by our tests."], "caution": "Some of these results are doubtful; see the notes after them.", "values": {"barrier_eV": 0.25, "path_crosses_the_crystal": "in all three directions", "hops_calculated_in_DFT": [{"between": "form B and form C", "length_Å": 1.41, "saddle_above_the_lowest_form_eV": 0.23}, {"between": "form B and form C", "atoms_move_by_Å": [1.76, 0.96], "saddle_above_the_lowest_form_eV": 0.25}, {"between": "form A and form C", "atoms_move_by_Å": [1.76, 1.55], "saddle_above_the_lowest_form_eV": 0.26}, {"between": "form A and form C", "atoms_move_by_Å": [1.81, 1.41], "saddle_above_the_lowest_form_eV": 0.27}], "energy_above_the_lowest_form_eV": {"form A": 0.0, "form B": 0.18, "form C": 0.2}, "neighbours_of_the_ion_that_moves_farthest": {"at_the_limiting_saddle": "3 P at 2.41 to 2.69 Å, 1 more P at 3.07 Å and 1 Si at 3.10 Å", "nearest_other_atom_there": "Mg at 2.78 Å", "nearest_P_there_had_they_not_moved": "2.14 to 2.78 Å", "nearest_P_when_it_is_on_its_lattice_site": "4 at 2.54 Å"}, "by_the_learned_potential_alone": {"barrier_without_size_correction_eV": 0.24, "energies_along_the_limiting_hop_without_size_correction_eV": [0.18, 0.21, 0.24, 0.24, 0.22, 0.21, 0.19], "limiting_hop_bows_by_Å": 0.2}}, "structure": {"cell": {"a": 5.722, "c": 10.192}, "sites": [["Mg", "4a", 0, 0, 0], ["Si", "4b", 0, 0, 0.5], ["P", "8d", 0.2927, 0.25, 0.125]], "relaxed_in": "r²SCAN", "starting_structure": "a calculated one from the Open Quantum Materials Database"}, "ground_state": {"method": "r²SCAN", "program": "dft", "energy_above_hull_meV_per_atom": 0, "magnetic_order": "none"}, "notes_on_the_results": {"notes": ["As the potential relaxes it in this supercell, without DFT, the interstitial can rest in several forms. Form A is at (0.50, 0.00, 0.52), with 4 P at 2.44 Å and 3 Si at 2.92 Å. Form B, which is 0.18 eV higher, is at (0.25, 0.30, 0.37), with 6 P at 2.60 to 2.87 Å and 2 Si at 2.68 Å. Form C, which is 0.20 eV higher, is a pair of Mg atoms 2.84 Å apart, in place of one on a site of Mg.", "For the lowest interstitial and 1 of the other forms, DFT's energy is that of a structure which the potential relaxed and DFT didn't, since DFT's forces on it were already small.", "The barrier isn't corrected for the strain between the defect and its periodic copies, which is often worth 0.1 eV. The potential's correction, from a cell of 320 atoms (20.4 Å), wasn't applied, since not every form and saddle could be followed into that cell.", "For comparison, r²SCAN by the DFT code puts the limiting saddle 0.27 eV above the same form of the interstitial, in the same supercell, where HSE06 has 0.25. The semilocal functional's forces were already small for the interstitial, which it left as the potential had relaxed it.", "On the interstitial as the potential had relaxed it, HSE06 found forces of 0.06 eV/Å (rms), so small that the gain from relaxing was only estimated. On the saddle as r²SCAN had relaxed it, HSE06 found forces of 0.03 eV/Å (rms), so small that the gain from relaxing was only estimated.", "In the supercell the potential has 0.25 eV for the saddle that limits its own easiest path, and on the same structures, with no atom moved, a second potential, PET-OMat, has 0.17 eV.", "The search follows a limited number of forms and hops, and can miss a lower path. Of 12 candidate hops, 7 were followed to a saddle, and 3 of those proved to be several hops in a row."]}, "run_times": {"this_property": ["HSE06 single point, 12 runs: from 7 s (8 atoms, 32 k-points) to 37 s (65 atoms, 1 k-point, charged cell) on 16 vCPUs (AMD EPYC), summing to 6.3 min.", "r²SCAN single point, 9 runs: from 2 s (8 atoms, 32 k-points) to 12 s (65 atoms, 1 k-point, charged cell) on 4 vCPUs (AMD EPYC), summing to 88 s.", "The learned potential PET-MAD, relaxations and nudged elastic bands for an interstitial's hops (65 atoms, at least 7 paths, minima and saddles relaxed again with 321 atoms): 8.4 min on 16 vCPUs (AMD EPYC).", "The learned potential PET-MAD, finite-difference Hessian to precondition DFT's steps, 7 runs (65 atoms): 38 to 41 s each on 4 vCPUs (Intel Xeon), summing to 4.6 min.", "Together these used 4.3 vCPU-hours."]}}